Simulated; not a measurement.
{"material": "amorphous P₀.₆Hf₀.₄O₂.₃ on 4H-SiC", "family": "amorphous insulators on GaN and silicon carbide", "design": {"channel": "4H-SiC", "host": "P", "guest": "Hf", "share": 0.4, "nitrogen": 0}, "what": "one periodic stack of amorphous P₀.₆Hf₀.₄O₂.₃ and 4H-SiC(0001), with two interfaces", "formula": "Hf12C120H24O81P18Si120", "method": "Quenched from the melt with the learned potential PET-MAD, and partly relaxed in r²SCAN with the channel's inner planes held. The barriers use this stack's line-up, HSE06 edges for the channel, and dielectric-dependent PBE0 edges for the vibrating glass. The channel is two mirrored halves, whose backs are capped with hydrogen and face each other across a gap.", "check_against_measurements": {"summary": "Barriers for holes were compared with 18 photoemission values from three groups, mostly of simple oxides on GaN. A change of insulator within one group's values was 0.63 eV off, against 1.03 eV for predicting no change, but among the metal oxides alone it was hardly better than predicting no change. Barriers for electrons failed the same check (1.6 eV off, no better than no change), and oxynitrides, the interface's own dipole and the other properties are unchecked.", "properties": {"barrier for holes": {"bar": "missed, with an error in a change of 0.63 eV, where 0.5 was allowed and predicting no change gives 1.03", "least_change_taken_as_resolved": "0.65 eV"}}, "failed": {"barrier for electrons": "an error in a change of 1.63 eV, against a bar of 0.50 and 1.60 for predicting no change"}}, "known_limit": "Against 12 measured cases on GaN and SiC, ten of this method's conduction edges were within about 0.8 eV, as often high as low. MgO's was about 3 eV too low, and that of an oxide of Al and Ti 1.5 eV too high. So a change in the barrier for electrons between insulators was no better than predicting none.", "caveats": ["By our own rule, a cell is partly crystallised if its cations' strongest Bragg peak is over half a perfect crystal's. Glassy ones have 0.15 to 0.4 of it, and some lie between.", "The hybrid's gaps of these glasses can miss those of real films by about 2 eV either way. Silica's is 9.9 eV against a measured 8.9 (Afanas'ev and Stesmans, 2000), and MgO's barriers on GaN are 2.3 eV for holes and 0.1 for electrons, against a measured 1.2 and 2.8 (Supardan and colleagues, 2019)."], "quench_ps": 13.8, "partly_crystallised": false, "strongest_bragg_peak_of_the_cations": 0.327, "barriers_ev": {"electrons": 2.551, "holes": 2.824}, "r2scan_gap_at_one_k_point_ev": 0.046, "largest_force_left_ev_angstrom": 0.417, "structure_from_learned_potential": {"lattice_angstrom": [[9.228, 5.328, 0.0], [-9.228, 5.328, 0.0], [0.0, 0.0, 47.872]], "sites_fractional": [["Si", 0.0013, 0.5051, 0.5733], ["Si", 0.1649, 0.8341, 0.5726], ["Si", 0.003, 0.0031, 0.5702], ["Si", 0.1646, 0.3348, 0.5699], ["Si", 0.3376, 0.671, 0.5723], ["Si", 0.328, 0.1726, 0.5725], ["Si", 0.5025, 0.5076, 0.5724], ["Si", 0.6671, 0.8357, 0.5708], ["Si", 0.4981, 0.0056, 0.5742], ["Si", 0.6712, 0.3366, 0.5738], ["Si", 0.8344, 0.6674, 0.5731], ["Si", 0.8386, 0.1717, 0.5761], ["C", 0.1709, 0.6699, 0.5594], ["C", 0.3321, 0.0056, 0.5605], ["C", 0.1665, 0.17, 0.5568], ["C", 0.3342, 0.5027, 0.5591], ["C", 0.5006, 0.8395, 0.5593], ["C", 0.501, 0.3372, 0.5613], ["C", 0.668, 0.6691, 0.5586], ["C", 0.8343, 0.0033, 0.5601], ["C", 0.6686, 0.1682, 0.561], ["C", 0.8333, 0.501, 0.5591], ["C", 0.9998, 0.8348, 0.5587], ["C", 0.9993, 0.3369, 0.5594], ["Si", 0.1675, 0.6669, 0.5201], ["Si", 0.3331, 0.0011, 0.5204], ["Si", 0.1668, 0.1669, 0.5187], ["Si", 0.3334, 0.5006, 0.5196], ["Si", 0.4997, 0.8349, 0.5199], ["Si", 0.5005, 0.3342, 0.5205], ["Si", 0.6671, 0.6668, 0.5197], ["Si", 0.8333, 0.001, 0.5202], ["Si", 0.6675, 0.1669, 0.5209], ["Si", 0.8331, 0.4997, 0.5201], ["Si", 0.9997, 0.8331, 0.5197], ["Si", 0.9989, 0.3337, 0.5202], ["C", 0.1667, 0.5, 0.5068], ["C", 0.3333, 0.8333, 0.5068], ["C", 0.1667, 1.0, 0.5068], ["C", 0.3333, 0.3333, 0.5068], ["C", 0.5, 0.6667, 0.5068], ["C", 0.5, 0.1667, 0.5068], ["C", 0.6667, 0.5, 0.5068], ["C", 0.8333, 0.8333, 0.5068], ["C", 0.6667, 1.0, 0.5068], ["C", 0.8333, 0.3333, 0.5068], ["C", 0.0, 0.6667, 0.5068], ["C", 0.0, 0.1667, 0.5068], ["Si", 0.1667, 0.5, 0.4673], ["Si", 0.3333, 0.8333, 0.4673], ["Si", 0.1667, 1.0, 0.4673], ["Si", 0.3333, 0.3333, 0.4673], ["Si", 0.5, 0.6667, 0.4673], ["Si", 0.5, 0.1667, 0.4673], ["Si", 0.6667, 0.5, 0.4673], ["Si", 0.8333, 0.8333, 0.4673], ["Si", 0.6667, 1.0, 0.4673], ["Si", 0.8333, 0.3333, 0.4673], ["Si", 0.0, 0.6667, 0.4673], ["Si", 0.0, 0.1667, 0.4673], ["C", 0.1667, 0.6667, 0.4541], ["C", 0.3333, 0.0, 0.4541], ["C", 0.1667, 0.1667, 0.4541], ["C", 0.3333, 0.5, 0.4541], ["C", 0.5, 0.8333, 0.4541], ["C", 0.5, 0.3333, 0.4541], ["C", 0.6667, 0.6667, 0.4541], ["C", 0.8333, 0.0, 0.4541], ["C", 0.6667, 0.1667, 0.4541], ["C", 0.8333, 0.5, 0.4541], ["C", 0.0, 0.8333, 0.4541], ["C", 0.0, 0.3333, 0.4541], ["Si", 0.1667, 0.6667, 0.4147], ["Si", 0.3333, 0.0, 0.4147], ["Si", 0.1667, 0.1667, 0.4147], ["Si", 0.3333, 0.5, 0.4147], ["Si", 0.5, 0.8333, 0.4147], ["Si", 0.5, 0.3333, 0.4147], ["Si", 0.6667, 0.6667, 0.4147], ["Si", 0.8333, 0.0, 0.4147], ["Si", 0.6667, 0.1667, 0.4147], ["Si", 0.8333, 0.5, 0.4147], ["Si", 0.0, 0.8333, 0.4147], ["Si", 0.0, 0.3333, 0.4147], ["C", 1.0, 0.5, 0.4016], ["C", 0.1667, 0.8333, 0.4016], ["C", 0.0, 0.0, 0.4016], ["C", 0.1667, 0.3333, 0.4016], ["C", 0.3333, 0.6667, 0.4016], ["C", 0.3333, 0.1667, 0.4016], ["C", 0.5, 0.5, 0.4016], ["C", 0.6667, 0.8333, 0.4016], ["C", 0.5, 1.0, 0.4016], ["C", 0.6667, 0.3333, 0.4016], ["C", 0.8333, 0.6667, 0.4016], ["C", 0.8333, 0.1667, 0.4016], ["Si", 1.0, 0.5, 0.3621], ["Si", 0.1667, 0.8333, 0.3621], ["Si", 0.0, 0.0, 0.3621], ["Si", 0.1667, 0.3333, 0.3621], ["Si", 0.3333, 0.6667, 0.3621], ["Si", 0.3333, 0.1667, 0.3621], ["Si", 0.5, 0.5, 0.3621], ["Si", 0.6667, 0.8333, 0.3621], ["Si", 0.5, 1.0, 0.3621], ["Si", 0.6667, 0.3333, 0.3621], ["Si", 0.8333, 0.6667, 0.3621], ["Si", 0.8333, 0.1667, 0.3621], ["C", 0.1667, 0.6667, 0.3489], ["C", 0.3333, 0.0, 0.3489], ["C", 0.1667, 0.1667, 0.3489], ["C", 0.3333, 0.5, 0.3489], ["C", 0.5, 0.8333, 0.3489], ["C", 0.5, 0.3333, 0.3489], ["C", 0.6667, 0.6667, 0.3489], ["C", 0.8333, 0.0, 0.3489], ["C", 0.6667, 0.1667, 0.3489], ["C", 0.8333, 0.5, 0.3489], ["C", 0.0, 0.8333, 0.3489], ["C", 0.0, 0.3333, 0.3489], ["H", 0.1667, 0.6667, 0.3265], ["H", 0.3333, 0.0, 0.3265], ["H", 0.1667, 0.1667, 0.3265], ["H", 0.3333, 0.5, 0.3265], ["H", 0.5, 0.8333, 0.3265], ["H", 0.5, 0.3333, 0.3265], ["H", 0.6667, 0.6667, 0.3265], ["H", 0.8333, 0.0, 0.3265], ["H", 0.6667, 0.1667, 0.3265], ["H", 0.8333, 0.5, 0.3265], ["H", 0.0, 0.8333, 0.3265], ["H", 0.0, 0.3333, 0.3265], ["Si", 0.0023, 0.5014, 0.0004], ["Si", 0.1691, 0.8347, 0.0004], ["Si", 0.999, 0.0004, 0.9995], ["Si", 0.1658, 0.3331, 0.9994], ["Si", 0.3342, 0.6696, 0.9996], ["Si", 0.3365, 0.1681, 0.9984], ["Si", 0.5039, 0.5016, 0.0], ["Si", 0.6673, 0.8332, 0.999], ["Si", 0.5021, 0.0035, 0.9988], ["Si", 0.6675, 0.3359, 0.0006], ["Si", 0.8348, 0.669, 0.9998], ["Si", 0.8313, 0.1653, 0.0005], ["C", 0.1682, 0.6685, 0.014], ["C", 0.335, 0.0016, 0.0129], ["C", 0.1677, 0.1672, 0.012], ["C", 0.3337, 0.5002, 0.0122], ["C", 0.5025, 0.836, 0.0123], ["C", 0.4997, 0.3342, 0.0136], ["C", 0.6687, 0.669, 0.0135], ["C", 0.8328, 0.9988, 0.0133], ["C", 0.6671, 0.1684, 0.0136], ["C", 0.835, 0.5027, 0.013], ["C", 0.0014, 0.8351, 0.0131], ["C", 0.0002, 0.3325, 0.0131], ["Si", 0.1671, 0.6672, 0.0527], ["Si", 0.3339, 0.0005, 0.0522], ["Si", 0.167, 0.1668, 0.0519], ["Si", 0.3331, 0.4997, 0.052], ["Si", 0.5006, 0.8341, 0.052], ["Si", 0.4996, 0.3332, 0.0524], ["Si", 0.6672, 0.6673, 0.0525], ["Si", 0.833, 0.9993, 0.0524], ["Si", 0.6664, 0.1667, 0.0525], ["Si", 0.8336, 0.5007, 0.0524], ["Si", 0.0001, 0.8336, 0.0524], ["Si", 0.0002, 0.3331, 0.0524], ["C", 0.1667, 0.5, 0.0656], ["C", 0.3333, 0.8333, 0.0656], ["C", 0.1667, 1.0, 0.0656], ["C", 0.3333, 0.3333, 0.0656], ["C", 0.5, 0.6667, 0.0656], ["C", 0.5, 0.1667, 0.0656], ["C", 0.6667, 0.5, 0.0656], ["C", 0.8333, 0.8333, 0.0656], ["C", 0.6667, 1.0, 0.0656], ["C", 0.8333, 0.3333, 0.0656], ["C", 0.0, 0.6667, 0.0656], ["C", 0.0, 0.1667, 0.0656], ["Si", 0.1667, 0.5, 0.1052], ["Si", 0.3333, 0.8333, 0.1052], ["Si", 0.1667, 1.0, 0.1052], ["Si", 0.3333, 0.3333, 0.1052], ["Si", 0.5, 0.6667, 0.1052], ["Si", 0.5, 0.1667, 0.1052], ["Si", 0.6667, 0.5, 0.1052], ["Si", 0.8333, 0.8333, 0.1052], ["Si", 0.6667, 1.0, 0.1052], ["Si", 0.8333, 0.3333, 0.1052], ["Si", 0.0, 0.6667, 0.1052], ["Si", 0.0, 0.1667, 0.1052], ["C", 0.1667, 0.6667, 0.1184], ["C", 0.3333, 0.0, 0.1184], ["C", 0.1667, 0.1667, 0.1184], ["C", 0.3333, 0.5, 0.1184], ["C", 0.5, 0.8333, 0.1184], ["C", 0.5, 0.3333, 0.1184], ["C", 0.6667, 0.6667, 0.1184], ["C", 0.8333, 0.0, 0.1184], ["C", 0.6667, 0.1667, 0.1184], ["C", 0.8333, 0.5, 0.1184], ["C", 0.0, 0.8333, 0.1184], ["C", 0.0, 0.3333, 0.1184], ["Si", 0.1667, 0.6667, 0.1578], ["Si", 0.3333, 0.0, 0.1578], ["Si", 0.1667, 0.1667, 0.1578], ["Si", 0.3333, 0.5, 0.1578], ["Si", 0.5, 0.8333, 0.1578], ["Si", 0.5, 0.3333, 0.1578], ["Si", 0.6667, 0.6667, 0.1578], ["Si", 0.8333, 0.0, 0.1578], ["Si", 0.6667, 0.1667, 0.1578], ["Si", 0.8333, 0.5, 0.1578], ["Si", 0.0, 0.8333, 0.1578], ["Si", 0.0, 0.3333, 0.1578], ["C", 1.0, 0.5, 0.1708], ["C", 0.1667, 0.8333, 0.1708], ["C", 0.0, 0.0, 0.1708], ["C", 0.1667, 0.3333, 0.1708], ["C", 0.3333, 0.6667, 0.1708], ["C", 0.3333, 0.1667, 0.1708], ["C", 0.5, 0.5, 0.1708], ["C", 0.6667, 0.8333, 0.1708], ["C", 0.5, 1.0, 0.1708], ["C", 0.6667, 0.3333, 0.1708], ["C", 0.8333, 0.6667, 0.1708], ["C", 0.8333, 0.1667, 0.1708], ["Si", 1.0, 0.5, 0.2104], ["Si", 0.1667, 0.8333, 0.2104], ["Si", 0.0, 0.0, 0.2104], ["Si", 0.1667, 0.3333, 0.2104], ["Si", 0.3333, 0.6667, 0.2104], ["Si", 0.3333, 0.1667, 0.2104], ["Si", 0.5, 0.5, 0.2104], ["Si", 0.6667, 0.8333, 0.2104], ["Si", 0.5, 1.0, 0.2104], ["Si", 0.6667, 0.3333, 0.2104], ["Si", 0.8333, 0.6667, 0.2104], ["Si", 0.8333, 0.1667, 0.2104], ["C", 0.1667, 0.6667, 0.2236], ["C", 0.3333, 0.0, 0.2236], ["C", 0.1667, 0.1667, 0.2236], ["C", 0.3333, 0.5, 0.2236], ["C", 0.5, 0.8333, 0.2236], ["C", 0.5, 0.3333, 0.2236], ["C", 0.6667, 0.6667, 0.2236], ["C", 0.8333, 0.0, 0.2236], ["C", 0.6667, 0.1667, 0.2236], ["C", 0.8333, 0.5, 0.2236], ["C", 0.0, 0.8333, 0.2236], ["C", 0.0, 0.3333, 0.2236], ["H", 0.1667, 0.6667, 0.2459], ["H", 0.3333, 0.0, 0.2459], ["H", 0.1667, 0.1667, 0.2459], ["H", 0.3333, 0.5, 0.2459], ["H", 0.5, 0.8333, 0.2459], ["H", 0.5, 0.3333, 0.2459], ["H", 0.6667, 0.6667, 0.2459], ["H", 0.8333, 0.0, 0.2459], ["H", 0.6667, 0.1667, 0.2459], ["H", 0.8333, 0.5, 0.2459], ["H", 0.0, 0.8333, 0.2459], ["H", 0.0, 0.3333, 0.2459], ["O", 0.1501, 0.4552, 0.921], ["P", 0.5564, 0.8366, 0.7963], ["O", 0.8573, 0.1776, 0.6091], ["O", 0.008, 0.1836, 0.9228], ["O", 0.112, 0.4215, 0.664], ["O", 0.0256, 0.7598, 0.7376], ["O", 0.6603, 0.3342, 0.9671], ["O", 0.3725, 0.6745, 0.6067], ["O", 0.8397, 0.8325, 0.6967], ["O", 0.6885, 0.9803, 0.9043], ["O", 0.6865, 0.2417, 0.9155], ["P", 0.1252, 0.9229, 0.7321], ["O", 0.4902, 0.5536, 0.9118], ["O", 0.98, 0.6896, 0.8737], ["O", 0.0308, 0.0309, 0.6042], ["P", 0.166, 0.5672, 0.6797], ["O", 0.1537, 0.8218, 0.6057], ["O", 0.4833, 0.8788, 0.8693], ["O", 0.2996, 0.1908, 0.6066], ["P", 0.7149, 0.7213, 0.7186], ["O", 0.8233, 0.1474, 0.967], ["O", 0.321, 0.6507, 0.6884], ["O", 0.6542, 0.0422, 0.7096], ["Hf", 0.523, 0.1843, 0.942], ["O", 0.6485, 0.4396, 0.6529], ["O", 0.6641, 0.4018, 0.8059], ["Hf", 0.008, 0.6809, 0.6316], ["Hf", 0.6171, 0.2559, 0.8795], ["O", 0.4294, 0.046, 0.8979], ["O", 0.5251, 0.5165, 0.9666], ["P", 0.5134, 0.68, 0.6192], ["O", 0.9223, 0.6582, 0.6855], ["Hf", 0.8975, 0.5459, 0.7235], ["P", 0.8058, 0.5996, 0.8775], ["O", 0.653, 0.9495, 0.7761], ["Hf", 0.0131, 0.8369, 0.9385], ["O", 0.1619, 0.8301, 0.9662], ["O", 0.9792, 0.8464, 0.6514], ["O", 0.8345, 0.8431, 0.9229], ["P", 0.6602, 0.9806, 0.8729], ["O", 0.3285, 0.6753, 0.9662], ["P", 0.7928, 0.1864, 0.717], ["O", 0.0152, 0.5039, 0.9672], ["P", 0.3653, 0.8924, 0.8871], ["O", 0.7488, 0.6762, 0.8597], ["O", 0.0456, 0.0031, 0.7436], ["P", 0.8766, 0.5561, 0.7982], ["O", 0.4924, 0.3175, 0.9065], ["O", 0.6891, 0.1279, 0.8628], ["O", 0.9059, 0.2227, 0.6943], ["Hf", 0.8755, 0.0005, 0.7611], ["O", 0.5785, 0.1703, 0.6493], ["O", 0.1594, 0.3124, 0.6041], ["O", 0.4938, 0.2298, 0.8423], ["O", 0.4859, 0.0058, 0.6081], ["P", 0.512, 0.3177, 0.8162], ["Hf", 0.5879, 0.8776, 0.6792], ["O", 0.2727, 0.3082, 0.9204], ["O", 0.6732, 0.8303, 0.9641], ["P", 0.6833, 0.3347, 0.6409], ["O", 0.5853, 0.7233, 0.7068], ["O", 0.3097, 0.7787, 0.9091], ["O", 0.5082, 0.0211, 0.965], ["O", 0.761, 0.014, 0.6594], ["O", 0.6214, 0.7528, 0.8094], ["O", 0.3052, 0.0259, 0.6426], ["P", 0.0881, 0.8588, 0.8719], ["O", 0.6682, 0.3289, 0.6076], ["O", 0.7161, 0.5814, 0.7209], ["O", 0.5322, 0.6974, 0.6495], ["P", 0.4074, 0.3993, 0.8992], ["O", 0.1093, 0.1755, 0.6474], ["O", 0.7727, 0.318, 0.7214], ["O", 0.8552, 0.6907, 0.8034], ["O", 0.7695, 0.4516, 0.8661], ["Hf", 0.1647, 0.6335, 0.9399], ["O", 0.0373, 0.9139, 0.8483], ["O", 0.4505, 0.9091, 0.6562], ["O", 0.1608, 0.3266, 0.9644], ["Hf", 0.9248, 0.2238, 0.6525], ["O", 0.7546, 0.8, 0.7468], ["Hf", 0.6619, 0.6502, 0.938], ["O", 0.8358, 0.6805, 0.9653], ["O", 0.4131, 0.8091, 0.8043], ["O", 0.9901, 0.9938, 0.9652], ["O", 0.0625, 0.5369, 0.7057], ["O", 0.1045, 0.9286, 0.6976], ["P", 0.1526, 0.1738, 0.6181], ["O", 0.005, 0.5221, 0.6063], ["O", 0.6462, 0.8136, 0.605], ["O", 0.7341, 0.9221, 0.8553], ["P", 0.1433, 0.3197, 0.9322], ["O", 0.3894, 0.3159, 0.8026], ["O", 0.5052, 0.5389, 0.6068], ["P", 0.4398, 0.0242, 0.6395], ["O", 0.3504, 0.1703, 0.9649], ["O", 0.2784, 0.9929, 0.739], ["Hf", 0.8291, 0.8328, 0.8268], ["O", 0.107, 0.9338, 0.8998], ["O", 0.8314, 0.3545, 0.6488], ["Hf", 0.822, 0.0149, 0.938], ["O", 0.0228, 0.6761, 0.924], ["O", 0.2391, 0.865, 0.8653], ["O", 0.8596, 0.1625, 0.7441], ["O", 0.8716, 0.5258, 0.767], ["O", 0.1348, 0.6609, 0.6585], ["O", 0.3642, 0.3895, 0.87], ["P", 0.9645, 0.8162, 0.6821], ["O", 0.9121, 0.9935, 0.8007], ["O", 0.757, 0.5821, 0.9076], ["O", 0.8404, 0.6641, 0.6061]]}, "structure_after_r2scan": {"lattice_angstrom": [[9.228, 5.328, 0.0], [-9.228, 5.328, 0.0], [0.0, 0.0, 47.872]], "sites_fractional": [["Si", 0.9977, 0.5006, 0.5735], ["Si", 0.1598, 0.8286, 0.5732], ["Si", 0.0018, 0.9994, 0.5699], ["Si", 0.1645, 0.3317, 0.5703], ["Si", 0.3346, 0.6678, 0.5718], ["Si", 0.3279, 0.168, 0.5721], ["Si", 0.501, 0.5045, 0.5719], ["Si", 0.665, 0.8329, 0.5708], ["Si", 0.4968, 0.0049, 0.5746], ["Si", 0.6719, 0.3336, 0.5723], ["Si", 0.8315, 0.6675, 0.5717], ["Si", 0.8385, 0.166, 0.5758], ["C", 0.1677, 0.6659, 0.5599], ["C", 0.3297, 0.0007, 0.5609], ["C", 0.1663, 0.1676, 0.557], ["C", 0.3326, 0.4998, 0.5591], ["C", 0.4988, 0.8382, 0.5598], ["C", 0.5007, 0.3344, 0.5614], ["C", 0.6649, 0.667, 0.5582], ["C", 0.8329, 0.999, 0.5599], ["C", 0.668, 0.1646, 0.5608], ["C", 0.8324, 0.5003, 0.5587], ["C", 0.9988, 0.8329, 0.5582], ["C", 0.9987, 0.3339, 0.56], ["Si", 0.1669, 0.6663, 0.5203], ["Si", 0.3325, 0.9999, 0.5206], ["Si", 0.1667, 0.1665, 0.5187], ["Si", 0.333, 0.5001, 0.5196], ["Si", 0.4996, 0.8351, 0.5201], ["Si", 0.5003, 0.3338, 0.5204], ["Si", 0.6666, 0.6666, 0.5194], ["Si", 0.8329, 0.9999, 0.5201], ["Si", 0.6675, 0.1658, 0.5208], ["Si", 0.8333, 0.4998, 0.5199], ["Si", 0.9998, 0.833, 0.5195], ["Si", 0.999, 0.3334, 0.5204], ["C", 0.1667, 0.5, 0.5068], ["C", 0.3333, 0.8333, 0.5068], ["C", 0.1667, 1.0, 0.5068], ["C", 0.3333, 0.3333, 0.5068], ["C", 0.5, 0.6667, 0.5068], ["C", 0.5, 0.1667, 0.5068], ["C", 0.6667, 0.5, 0.5068], ["C", 0.8333, 0.8333, 0.5068], ["C", 0.6667, 1.0, 0.5068], ["C", 0.8333, 0.3333, 0.5068], ["C", 0.0, 0.6667, 0.5068], ["C", 0.0, 0.1667, 0.5068], ["Si", 0.1667, 0.5, 0.4673], ["Si", 0.3333, 0.8333, 0.4673], ["Si", 0.1667, 1.0, 0.4673], ["Si", 0.3333, 0.3333, 0.4673], ["Si", 0.5, 0.6667, 0.4673], ["Si", 0.5, 0.1667, 0.4673], ["Si", 0.6667, 0.5, 0.4673], ["Si", 0.8333, 0.8333, 0.4673], ["Si", 0.6667, 1.0, 0.4673], ["Si", 0.8333, 0.3333, 0.4673], ["Si", 0.0, 0.6667, 0.4673], ["Si", 0.0, 0.1667, 0.4673], ["C", 0.1667, 0.6667, 0.4541], ["C", 0.3333, 0.0, 0.4541], ["C", 0.1667, 0.1667, 0.4541], ["C", 0.3333, 0.5, 0.4541], ["C", 0.5, 0.8333, 0.4541], ["C", 0.5, 0.3333, 0.4541], ["C", 0.6667, 0.6667, 0.4541], ["C", 0.8333, 0.0, 0.4541], ["C", 0.6667, 0.1667, 0.4541], ["C", 0.8333, 0.5, 0.4541], ["C", 0.0, 0.8333, 0.4541], ["C", 0.0, 0.3333, 0.4541], ["Si", 0.1667, 0.6667, 0.4147], ["Si", 0.3333, 0.0, 0.4147], ["Si", 0.1667, 0.1667, 0.4147], ["Si", 0.3333, 0.5, 0.4147], ["Si", 0.5, 0.8333, 0.4147], ["Si", 0.5, 0.3333, 0.4147], ["Si", 0.6667, 0.6667, 0.4147], ["Si", 0.8333, 0.0, 0.4147], ["Si", 0.6667, 0.1667, 0.4147], ["Si", 0.8333, 0.5, 0.4147], ["Si", 0.0, 0.8333, 0.4147], ["Si", 0.0, 0.3333, 0.4147], ["C", 1.0, 0.5, 0.4016], ["C", 0.1667, 0.8333, 0.4016], ["C", 0.0, 0.0, 0.4016], ["C", 0.1667, 0.3333, 0.4016], ["C", 0.3333, 0.6667, 0.4016], ["C", 0.3333, 0.1667, 0.4016], ["C", 0.5, 0.5, 0.4016], ["C", 0.6667, 0.8333, 0.4016], ["C", 0.5, 1.0, 0.4016], ["C", 0.6667, 0.3333, 0.4016], ["C", 0.8333, 0.6667, 0.4016], ["C", 0.8333, 0.1667, 0.4016], ["Si", 1.0, 0.5, 0.3621], ["Si", 0.1667, 0.8333, 0.3621], ["Si", 0.0, 0.0, 0.3621], ["Si", 0.1667, 0.3333, 0.3621], ["Si", 0.3333, 0.6667, 0.3621], ["Si", 0.3333, 0.1667, 0.3621], ["Si", 0.5, 0.5, 0.3621], ["Si", 0.6667, 0.8333, 0.3621], ["Si", 0.5, 1.0, 0.3621], ["Si", 0.6667, 0.3333, 0.3621], ["Si", 0.8333, 0.6667, 0.3621], ["Si", 0.8333, 0.1667, 0.3621], ["C", 0.1667, 0.6667, 0.3489], ["C", 0.3333, 0.0, 0.3489], ["C", 0.1667, 0.1667, 0.3489], ["C", 0.3333, 0.5, 0.3489], ["C", 0.5, 0.8333, 0.3489], ["C", 0.5, 0.3333, 0.3489], ["C", 0.6667, 0.6667, 0.3489], ["C", 0.8333, 0.0, 0.3489], ["C", 0.6667, 0.1667, 0.3489], ["C", 0.8333, 0.5, 0.3489], ["C", 0.0, 0.8333, 0.3489], ["C", 0.0, 0.3333, 0.3489], ["H", 0.1667, 0.6667, 0.3265], ["H", 0.3333, 0.0, 0.3265], ["H", 0.1667, 0.1667, 0.3265], ["H", 0.3333, 0.5, 0.3265], ["H", 0.5, 0.8333, 0.3265], ["H", 0.5, 0.3333, 0.3265], ["H", 0.6667, 0.6667, 0.3265], ["H", 0.8333, 0.0, 0.3265], ["H", 0.6667, 0.1667, 0.3265], ["H", 0.8333, 0.5, 0.3265], ["H", 0.0, 0.8333, 0.3265], ["H", 0.0, 0.3333, 0.3265], ["Si", 0.0019, 0.4988, 0.0006], ["Si", 0.1689, 0.8326, 0.0006], ["Si", 0.9987, 0.9989, 0.9996], ["Si", 0.1668, 0.3315, 0.9989], ["Si", 0.334, 0.6678, 0.9997], ["Si", 0.3363, 0.1665, 0.9989], ["Si", 0.5032, 0.4997, 0.0002], ["Si", 0.6665, 0.831, 0.9995], ["Si", 0.5015, 0.001, 0.9995], ["Si", 0.668, 0.3345, 0.0013], ["Si", 0.8345, 0.6667, 0.0001], ["Si", 0.831, 0.1634, 0.0005], ["C", 0.1676, 0.6664, 0.0139], ["C", 0.3342, 0.9995, 0.013], ["C", 0.1674, 0.1659, 0.0117], ["C", 0.3331, 0.4983, 0.0119], ["C", 0.5018, 0.8337, 0.0124], ["C", 0.4996, 0.3327, 0.0136], ["C", 0.6682, 0.6669, 0.0134], ["C", 0.8325, 0.9971, 0.0133], ["C", 0.6671, 0.1666, 0.0137], ["C", 0.8352, 0.501, 0.0131], ["C", 0.0011, 0.8335, 0.0129], ["C", 0.0006, 0.3302, 0.0127], ["Si", 0.1672, 0.6671, 0.0527], ["Si", 0.3338, 0.0002, 0.0523], ["Si", 0.1671, 0.1668, 0.0519], ["Si", 0.333, 0.4994, 0.052], ["Si", 0.5007, 0.8339, 0.0521], ["Si", 0.4997, 0.3331, 0.0525], ["Si", 0.6673, 0.6671, 0.0525], ["Si", 0.833, 0.9991, 0.0525], ["Si", 0.6666, 0.1665, 0.0526], ["Si", 0.8338, 0.5006, 0.0525], ["Si", 0.0002, 0.8335, 0.0524], ["Si", 0.0005, 0.3328, 0.0523], ["C", 0.1667, 0.5, 0.0656], ["C", 0.3333, 0.8333, 0.0656], ["C", 0.1667, 1.0, 0.0656], ["C", 0.3333, 0.3333, 0.0656], ["C", 0.5, 0.6667, 0.0656], ["C", 0.5, 0.1667, 0.0656], ["C", 0.6667, 0.5, 0.0656], ["C", 0.8333, 0.8333, 0.0656], ["C", 0.6667, 1.0, 0.0656], ["C", 0.8333, 0.3333, 0.0656], ["C", 0.0, 0.6667, 0.0656], ["C", 0.0, 0.1667, 0.0656], ["Si", 0.1667, 0.5, 0.1052], ["Si", 0.3333, 0.8333, 0.1052], ["Si", 0.1667, 1.0, 0.1052], ["Si", 0.3333, 0.3333, 0.1052], ["Si", 0.5, 0.6667, 0.1052], ["Si", 0.5, 0.1667, 0.1052], ["Si", 0.6667, 0.5, 0.1052], ["Si", 0.8333, 0.8333, 0.1052], ["Si", 0.6667, 1.0, 0.1052], ["Si", 0.8333, 0.3333, 0.1052], ["Si", 0.0, 0.6667, 0.1052], ["Si", 0.0, 0.1667, 0.1052], ["C", 0.1667, 0.6667, 0.1184], ["C", 0.3333, 0.0, 0.1184], ["C", 0.1667, 0.1667, 0.1184], ["C", 0.3333, 0.5, 0.1184], ["C", 0.5, 0.8333, 0.1184], ["C", 0.5, 0.3333, 0.1184], ["C", 0.6667, 0.6667, 0.1184], ["C", 0.8333, 0.0, 0.1184], ["C", 0.6667, 0.1667, 0.1184], ["C", 0.8333, 0.5, 0.1184], ["C", 0.0, 0.8333, 0.1184], ["C", 0.0, 0.3333, 0.1184], ["Si", 0.1667, 0.6667, 0.1578], ["Si", 0.3333, 0.0, 0.1578], ["Si", 0.1667, 0.1667, 0.1578], ["Si", 0.3333, 0.5, 0.1578], ["Si", 0.5, 0.8333, 0.1578], ["Si", 0.5, 0.3333, 0.1578], ["Si", 0.6667, 0.6667, 0.1578], ["Si", 0.8333, 0.0, 0.1578], ["Si", 0.6667, 0.1667, 0.1578], ["Si", 0.8333, 0.5, 0.1578], ["Si", 0.0, 0.8333, 0.1578], ["Si", 0.0, 0.3333, 0.1578], ["C", 1.0, 0.5, 0.1708], ["C", 0.1667, 0.8333, 0.1708], ["C", 0.0, 0.0, 0.1708], ["C", 0.1667, 0.3333, 0.1708], ["C", 0.3333, 0.6667, 0.1708], ["C", 0.3333, 0.1667, 0.1708], ["C", 0.5, 0.5, 0.1708], ["C", 0.6667, 0.8333, 0.1708], ["C", 0.5, 1.0, 0.1708], ["C", 0.6667, 0.3333, 0.1708], ["C", 0.8333, 0.6667, 0.1708], ["C", 0.8333, 0.1667, 0.1708], ["Si", 1.0, 0.5, 0.2104], ["Si", 0.1667, 0.8333, 0.2104], ["Si", 0.0, 0.0, 0.2104], ["Si", 0.1667, 0.3333, 0.2104], ["Si", 0.3333, 0.6667, 0.2104], ["Si", 0.3333, 0.1667, 0.2104], ["Si", 0.5, 0.5, 0.2104], ["Si", 0.6667, 0.8333, 0.2104], ["Si", 0.5, 1.0, 0.2104], ["Si", 0.6667, 0.3333, 0.2104], ["Si", 0.8333, 0.6667, 0.2104], ["Si", 0.8333, 0.1667, 0.2104], ["C", 0.1667, 0.6667, 0.2236], ["C", 0.3333, 0.0, 0.2236], ["C", 0.1667, 0.1667, 0.2236], ["C", 0.3333, 0.5, 0.2236], ["C", 0.5, 0.8333, 0.2236], ["C", 0.5, 0.3333, 0.2236], ["C", 0.6667, 0.6667, 0.2236], ["C", 0.8333, 0.0, 0.2236], ["C", 0.6667, 0.1667, 0.2236], ["C", 0.8333, 0.5, 0.2236], ["C", 0.0, 0.8333, 0.2236], ["C", 0.0, 0.3333, 0.2236], ["H", 0.1667, 0.6667, 0.2459], ["H", 0.3333, 0.0, 0.2459], ["H", 0.1667, 0.1667, 0.2459], ["H", 0.3333, 0.5, 0.2459], ["H", 0.5, 0.8333, 0.2459], ["H", 0.5, 0.3333, 0.2459], ["H", 0.6667, 0.6667, 0.2459], ["H", 0.8333, 0.0, 0.2459], ["H", 0.6667, 0.1667, 0.2459], ["H", 0.8333, 0.5, 0.2459], ["H", 0.0, 0.8333, 0.2459], ["H", 0.0, 0.3333, 0.2459], ["O", 0.1508, 0.4527, 0.9205], ["P", 0.5368, 0.7957, 0.7969], ["O", 0.862, 0.1613, 0.6088], ["O", 0.0065, 0.1797, 0.9225], ["O", 0.0904, 0.3989, 0.6629], ["O", 0.0013, 0.7017, 0.7449], ["O", 0.6628, 0.3335, 0.9674], ["O", 0.3663, 0.6694, 0.6066], ["O", 0.834, 0.8079, 0.7034], ["O", 0.6811, 0.9658, 0.905], ["O", 0.6829, 0.2262, 0.9157], ["P", 0.1028, 0.8671, 0.74], ["O", 0.4925, 0.5436, 0.9107], ["O", 0.9729, 0.6708, 0.874], ["O", 0.0321, 0.0242, 0.6041], ["P", 0.137, 0.5399, 0.6792], ["O", 0.1345, 0.8062, 0.6062], ["O", 0.479, 0.8629, 0.8687], ["O", 0.3011, 0.1776, 0.607], ["P", 0.6933, 0.6889, 0.7212], ["O", 0.8214, 0.1429, 0.9669], ["O", 0.2956, 0.6275, 0.6866], ["O", 0.6616, 0.0097, 0.712], ["Hf", 0.5238, 0.1821, 0.944], ["O", 0.7532, 0.4791, 0.6473], ["O", 0.5946, 0.4275, 0.8067], ["Hf", 0.9772, 0.6614, 0.6309], ["Hf", 0.6103, 0.2395, 0.881], ["O", 0.4228, 0.035, 0.8946], ["O", 0.5226, 0.5116, 0.9665], ["P", 0.5064, 0.6741, 0.6185], ["O", 0.9012, 0.6255, 0.6917], ["Hf", 0.8761, 0.5074, 0.7257], ["P", 0.7998, 0.5838, 0.879], ["O", 0.6369, 0.921, 0.7791], ["Hf", 0.0122, 0.8304, 0.9392], ["O", 0.1618, 0.8255, 0.9661], ["O", 0.9693, 0.8223, 0.658], ["O", 0.8336, 0.836, 0.9226], ["P", 0.6538, 0.9681, 0.874], ["O", 0.3284, 0.6719, 0.9662], ["P", 0.7992, 0.1566, 0.7182], ["O", 0.0129, 0.4988, 0.9673], ["P", 0.3602, 0.8781, 0.8861], ["O", 0.7424, 0.6633, 0.8622], ["O", 0.0191, 0.9439, 0.7502], ["P", 0.7725, 0.5027, 0.8], ["O", 0.4907, 0.3035, 0.9085], ["O", 0.6829, 0.114, 0.863], ["O", 0.9093, 0.1925, 0.6951], ["Hf", 0.8533, 0.9633, 0.7634], ["O", 0.5338, 0.2109, 0.6464], ["O", 0.1648, 0.3057, 0.6047], ["O", 0.4984, 0.2139, 0.8399], ["O", 0.4868, 0.0175, 0.6093], ["P", 0.4601, 0.3, 0.8212], ["Hf", 0.589, 0.8619, 0.6788], ["O", 0.267, 0.3013, 0.9163], ["O", 0.6728, 0.8259, 0.9643], ["P", 0.6956, 0.326, 0.6383], ["O", 0.5734, 0.6943, 0.7058], ["O", 0.3096, 0.7723, 0.9093], ["O", 0.5061, 0.0159, 0.9654], ["O", 0.769, 0.9764, 0.6604], ["O", 0.6105, 0.7269, 0.8125], ["O", 0.2884, 0.9919, 0.6454], ["P", 0.0825, 0.8395, 0.872], ["O", 0.6819, 0.3208, 0.606], ["O", 0.6919, 0.5473, 0.7242], ["O", 0.5171, 0.6872, 0.6492], ["P", 0.4145, 0.3899, 0.8985], ["O", 0.1159, 0.1628, 0.6474], ["O", 0.7687, 0.2818, 0.723], ["O", 0.8328, 0.6624, 0.8061], ["O", 0.7573, 0.437, 0.866], ["Hf", 0.1623, 0.6278, 0.9408], ["O", 0.0307, 0.8931, 0.848], ["O", 0.5008, 0.9629, 0.6587], ["O", 0.1675, 0.3233, 0.9632], ["Hf", 0.9201, 0.1846, 0.6521], ["O", 0.7167, 0.7602, 0.7501], ["Hf", 0.6605, 0.6459, 0.9389], ["O", 0.8346, 0.6764, 0.9653], ["O", 0.3836, 0.7435, 0.8008], ["O", 0.987, 0.9899, 0.9651], ["O", 0.0428, 0.5036, 0.7068], ["O", 0.0939, 0.8809, 0.7055], ["P", 0.1562, 0.1653, 0.6177], ["O", 0.988, 0.5082, 0.6068], ["O", 0.64, 0.8086, 0.6053], ["O", 0.7313, 0.9123, 0.8563], ["P", 0.144, 0.316, 0.9311], ["O", 0.323, 0.2668, 0.809], ["O", 0.5021, 0.5347, 0.6067], ["P", 0.4392, 0.0361, 0.6404], ["O", 0.3503, 0.168, 0.965], ["O", 0.2529, 0.9324, 0.7488], ["Hf", 0.8202, 0.8223, 0.8307], ["O", 0.1051, 0.9204, 0.899], ["O", 0.7836, 0.2638, 0.6502], ["Hf", 0.8232, 0.0095, 0.939], ["O", 0.0219, 0.671, 0.9241], ["O", 0.2311, 0.8423, 0.8644], ["O", 0.8677, 0.1374, 0.7456], ["O", 0.7909, 0.4578, 0.7714], ["O", 0.0997, 0.6333, 0.66], ["O", 0.3969, 0.3788, 0.8678], ["P", 0.954, 0.7851, 0.6882], ["O", 0.8981, 0.971, 0.8028], ["O", 0.755, 0.5659, 0.9093], ["O", 0.8317, 0.6714, 0.6049]]}, "definitions": "The barrier for holes is the channel's valence edge less the insulator's, and that for electrons is the insulator's conduction edge less the channel's. By our own rule, the glass's valence edge passes over one filled level for every 20 anions, which in oxides usually puts it 0.2 to 0.7 eV under the highest, and with nitrogen can put it further. Its conduction edge passes over up to as many empty levels that are spread over fewer than ten atoms.", "run_times": ["r²SCAN and HSE06 on the channel's crystal (8 atoms): 8 s on 16 vCPUs (Intel Xeon).", "melt, quench and vibrations of the glass with PET-MAD, 6 runs (99 atoms): 1,644 to 2,021 s each on 4 vCPUs (AMD EPYC).", "r²SCAN relaxation of the glass in the DFT code, 6 runs (99 atoms): 142 to 767 s each on 16 vCPUs (AMD EPYC, Intel Xeon).", "levels of the glass in the DFT code, once with HSE06 and twice with dielectric-dependent PBE0, 6 runs (99 atoms): 315 to 812 s each on 16 vCPUs (AMD EPYC, Intel Xeon).", "melt and quench of the insulator on the channel with PET-MAD, 10 runs (279 atoms): 966 to 2,751 s each on 16 vCPUs (AMD EPYC, Intel Xeon).", "r²SCAN relaxation of the stack in the DFT code, 10 runs (375 atoms): 264 to 653 s each on 16 vCPUs (AMD EPYC, Intel Xeon)."]}